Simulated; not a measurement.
{"formula": "Na3CrH6", "space_group": "R-3", "property": "magnetic ground state among collinear orders", "method": {"name": "r²SCAN", "program": "dft", "known_error": "On insulators without a U in our tests, it told rightly whether a magnet has a net moment or is an antiferromagnet in 124 of 135, missed measured ordered moments by 0.4 μB on average, and gave an order to 9 of 22 that really have none. Its competing phases and elements may have used any of our builds. Put on one zero, their energies agreed within 0.13 meV per atom in nine of ten, but about one magnetic run in fifty ended in another state."}, "notes": ["The moments are spins alone, and a site's is that within a sphere whose radius is about 0.4 of its atom's shortest bond."], "caution": "Some of these results are doubtful; see the notes after them.", "values": {"magnetic_order": "ferromagnetic", "kind_of_order_is_decided_in_this_method": false, "net_moment_μB_per_formula_unit": 3.0, "magnetisation_T": 0.31, "site_moments_μB": {"Cr": 2.1}, "list_of_orders": [{"order": "parallel spins", "energy_meV_per_magnetic_atom": 0}, {"order": "spins opposed in all of the Cr–Cr pairs at 5.38 Å", "energy_meV_per_magnetic_atom": 0.1}, {"order": "spins opposed in 2/3 of the Cr–Cr pairs at 5.38 Å", "energy_meV_per_magnetic_atom": 0.5}, {"order": "spins opposed in 1/3 of the Cr–Cr pairs at 5.38 Å", "energy_meV_per_magnetic_atom": 0.5}]}, "structure": {"cell": {"a": 5.437, "c": 13.126}, "sites": [["Na", "3a", 0, 0, 0], ["Na", "6c", 0, 0, 0.2545], ["Cr", "3b", 0, 0, 0.5], ["H", "18f", 0.0473, 0.4485, 0.242]], "relaxed_in": "r²SCAN", "starting_structure": "a calculated one, made by putting other elements into a structure from the Materials Project or the Crystallography Open Database and relaxing it with the learned potential PET-OMat"}, "ground_state": {"method": "r²SCAN", "program": "dft", "energy_above_hull_meV_per_atom": 0}, "notes_on_the_results": {"notes": ["By their coarse meshes of k-points, the list's energies can be several meV off.", "The lowest orders that were compared lie within 1 meV per magnetic atom of each other, so in this method the crystal would order only below about 10 K, if at all, unless other pairs of spins couple more strongly.", "The magnetic order is undecided, since the lowest states are too close to rank with confidence. One of them has opposed spins and no net moment, and the values are for another.", "This is the lowest state found from five collinear starts. The list's distances and energies, per Cr, are from rougher runs with fewer k-points, on the structure relaxed from parallel spins. With the full k-points, and relaxed only where that promised a gain, the best other state lies 0.1 meV per Cr higher. The gap depends on the order: in r²SCAN and on the same k-points, another state, with opposed spins and no net moment, has a gap that is 0.20 eV wider. The list leaves out the state without moments, which lies at +2882.", "Without a U, the gap in r²SCAN of a compound with moments on an open d shell can be several times too narrow."]}}